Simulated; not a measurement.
{"material": "amorphous SiO₂/largely crystalline HfO₂ with an oxide layer of W, at 10.9×10¹⁴ cations/cm²", "family": "thinner and thicker dipole layers between amorphous silica and largely crystalline hafnia", "design": {"dopant": "W", "codopant": null, "share": 50, "cations": 12}, "added_cations_1e14_per_cm2": {"W": 10.88}, "method": "Learned potentials made this structure. NEP89 quenched the two films, and PET-MAD relaxed them, and then, with every mass set to 25 u, melted the middle of the stack at 5000 K, held it at 3200 K for 4.5 ps, cooled it to 1400 K in 9 ps and then to 100 K, and relaxed it. r²SCAN at 500 eV (PAW, Γ point, dipole correction) then relaxed it for up to 12 steps, towards 0.12 eV/Å. Atoms tagged 0 stayed where the potentials put them, and those tagged 2 moved as one body. The undoped stacks' and crystalline oxides' values were calculated beforehand in the DFT code, with the same PAW files. A threshold shift is the vacuum step of a blank, which is the same stack with a layer of HfO₂, less this stack's. Each film's order is measured by the strongest Bragg peak of its outermost 12 cations, which is 1 in a perfect crystal. With only that many atoms, even a glass has a sizeable peak by chance. They are mostly atoms that are held during the melt, so either film can be less ordered nearer the layer. A cell counts only if a chain of bonds to oxygen joins the silica to the hafnia. By our own rule, a bond is within 1.25 times the sum of two covalent radii, or 3.1 Å for Ag, Cd, Hg, Tl, Pb, Bi and Po. This test wasn't applied to the blank's cells, or to those of the check against measurements. The blank's layer has as many cations as this one. What HSE06 adds to the blank is taken from a blank with eight.", "check_against_measurements": "At this dose the method failed its check. With La, Al and Y, mean shifts from the blank were 0.37 V off, where predicting no shift gives 0.29, though the three came out in the measured order. From the stack with no layer, which wasn't the check's zero, they were 0.20 V off. The measured values were interpolated or scaled from other doses, and the other elements and quantities are unchecked at this one. No measured shift was compared for W.", "limits": "There is no silicon channel, gate metal or fixed charge, and the layer was put at the interface by hand. The potentials have no explicit long-range electrostatics. PET-MAD's energies favour large dipoles more than r²SCAN's do, so it probably exaggerates differences between layers. The slab's free faces can set its gap. The melt's height is fixed by an assumed volume for each oxide, which the added thickness mostly repeats.", "zero_of_the_shifts": "The blank only adds HfO₂ to HfO₂, which should shift nothing, yet its vacuum step lies 0.41 ± 0.05 V from that of the stack with no layer, for an unknown cause. So the zero of these shifts is unsure by about that much, and those from the blank were mostly more negative than the measured ones. This layer's mean shift is negative from the blank and positive from the stack with no layer, so the calculation doesn't show which way it moves a threshold.", "threshold_shift_of_all_cells_V": {"mean": -0.392, "standard_error": 0.086, "cells": 108, "mean_from_the_stack_with_no_layer": 0.01}, "r2SCAN": {"vacuum_step_hafnia_less_silica_eV": -1.642, "slab_gap_eV": 1.083, "highest_filled_state_shares": {"O": 0.93, "Si": 0.07, "Hf": 0.0, "W": 0.0}, "lowest_empty_state_shares": {"O": 0.4, "Si": 0.0, "Hf": 0.01, "W": 0.59}, "threshold_shift_V": 0.034, "largest_force_left_eV_per_angstrom": 0.233, "dopants": {"W": {"effective_coordination_number": 4.22, "oxygen_bond_angstrom": 1.811, "share_of_its_oxygens_on_Si": 0.04, "share_of_its_oxygens_on_Hf": 0.49}}, "strongest_Bragg_peak_of_the_outermost": {"Hf": 1.0, "Si": 0.49}, "fewest_bonds_to_cut_to_part_the_films": 5, "Si_O_Si_bridges": 46, "oxygens_on_one_Si": 4, "O_O_bonds": 0}, "structure_from_the_learned_potentials": {"cell_angstrom": [10.5, 10.5, 33.0], "elements": "O Si O O O O Si O O O Si O O O Si O O Si O Si O Si O O O Si O Si Si O Si Si O O O O Si O O O O O Si O O O O O Si Si Si Si O O O O O O O O Si O O Si Si Si O O Si O Si O Hf O O O Hf Hf Hf O O O Hf Hf O O O Hf Hf O O Hf O O O O Hf O O Hf Hf Hf O O O O O O Hf O Hf O O O O O Hf O Hf Hf O Hf O Hf O O O O O O Hf O Hf O O O O O Hf Hf O O O O O W O O W O O O O O O O W W O O O W O O O O O O O W O O O W O O O W W O W O O O W O O O O O W O", "tags": "101011110110010110111010100010111101110000100001001010100100000101101100222222211122122112121111122112221122211121212121212121212211221212111211111111111111111111111111111111111111111111111111", "positions_angstrom": [[7.037, 3.241, 12.958], [9.276, 6.598, 8.803], [1.377, 9.551, 10.748], [2.996, 5.014, 5.086], [6.448, 1.626, 11.055], [8.495, 8.471, 12.228], [0.564, 3.924, 13.847], [8.201, 8.852, 16.916], [1.563, 6.036, 6.817], [8.64, 6.484, 10.29], [1.141, 0.308, 11.574], [9.256, 2.443, 7.37], [2.486, 1.594, 8.81], [7.767, 0.565, 13.041], [8.118, 1.306, 7.259], [8.502, 0.013, 10.614], [3.889, 5.536, 11.952], [5.619, 5.34, 8.357], [4.036, 0.163, 11.31], [4.443, 9.486, 10.268], [7.27, 7.754, 19.319], [3.418, 9.474, 7.34], [3.575, 2.802, 12.27], [8.483, 7.932, 8.284], [5.19, 1.24, 13.346], [4.455, 5.193, 5.789], [5.246, 6.572, 5.426], [1.819, 4.564, 6.153], [6.614, 1.688, 12.664], [4.248, 5.209, 7.447], [3.784, 1.214, 12.502], [1.61, 2.701, 9.65], [9.512, 3.744, 13.452], [1.581, 4.503, 12.737], [0.328, 7.123, 8.749], [4.216, 7.924, 10.71], [8.757, 10.087, 12.154], [2.476, 3.928, 10.296], [0.644, 3.569, 8.658], [4.739, 2.2, 7.503], [10.146, 8.079, 6.375], [4.772, 8.794, 6.764], [7.951, 7.009, 11.671], [6.522, 4.073, 7.838], [7.016, 1.912, 6.225], [3.622, 9.763, 8.943], [6.17, 6.789, 7.885], [6.046, 9.742, 9.973], [5.922, 2.996, 6.747], [5.887, 7.631, 6.511], [7.054, 0.514, 10.041], [8.675, 8.676, 6.859], [2.254, 0.599, 12.969], [8.685, 10.321, 6.908], [0.971, 1.813, 10.885], [0.257, 4.085, 6.05], [2.465, 3.141, 6.674], [6.328, 6.988, 11.702], [2.119, 8.528, 7.193], [7.323, 1.287, 8.674], [10.026, 3.853, 7.504], [3.101, 0.407, 6.607], [5.366, 3.873, 5.487], [4.907, 6.5, 11.086], [0.922, 7.451, 7.256], [8.055, 4.42, 13.415], [5.014, 6.664, 17.763], [9.201, 5.213, 7.904], [2.911, 4.221, 11.827], [5.309, 5.44, 9.908], [3.167, 1.871, 7.355], [7.318, 8.254, 6.021], [9.645, 2.37, 26.384], [8.29, 9.374, 27.845], [3.04, 5.87, 27.855], [8.29, 5.87, 27.846], [9.658, 5.869, 26.378], [6.989, 4.118, 27.484], [9.658, 9.372, 26.376], [0.23, 0.642, 22.928], [9.486, 0.841, 15.645], [8.184, 4.042, 22.817], [1.743, 7.62, 27.485], [6.995, 7.621, 27.476], [9.755, 1.761, 19.279], [8.232, 0.634, 25.895], [5.84, 2.372, 27.913], [0.765, 0.578, 14.673], [5.299, 7.666, 23.34], [2.982, 4.113, 25.904], [3.643, 3.669, 18.196], [1.736, 0.622, 27.492], [1.725, 9.347, 23.897], [7.085, 8.765, 22.878], [5.509, 4.335, 22.639], [9.534, 5.716, 24.339], [7.08, 5.089, 21.559], [0.588, 2.37, 27.914], [5.511, 4.118, 26.1], [0.038, 4.114, 23.467], [8.635, 0.806, 23.694], [4.406, 5.871, 26.382], [0.262, 4.118, 26.102], [5.85, 5.876, 27.904], [0.234, 4.978, 18.899], [9.608, 2.437, 24.345], [2.994, 7.623, 25.9], [5.51, 0.624, 26.1], [4.394, 2.372, 26.391], [4.464, 9.106, 24.301], [0.356, 9.287, 22.19], [6.813, 6.311, 23.761], [5.851, 9.369, 27.906], [2.986, 5.667, 19.798], [5.521, 7.622, 26.088], [9.12, 9.181, 21.159], [6.989, 0.623, 27.483], [1.704, 2.867, 23.875], [4.405, 9.372, 26.384], [8.596, 7.405, 23.664], [3.032, 2.373, 27.873], [6.641, 3.641, 24.152], [8.233, 4.112, 25.896], [2.139, 7.344, 23.967], [0.599, 5.874, 27.909], [4.115, 6.063, 24.25], [3.039, 9.374, 27.856], [6.941, 1.787, 23.93], [0.262, 0.625, 26.101], [2.981, 0.634, 25.905], [5.712, 0.664, 18.969], [3.195, 0.993, 22.403], [1.737, 4.118, 27.491], [8.282, 2.372, 27.864], [6.648, 0.075, 15.47], [0.272, 7.621, 26.092], [7.226, 2.741, 15.738], [8.245, 7.623, 25.891], [1.984, 0.854, 23.957], [3.385, 4.163, 23.613], [7.421, 1.131, 17.984], [0.598, 9.368, 27.907], [5.156, 2.247, 20.182], [1.669, 5.379, 23.89], [0.271, 9.065, 15.221], [4.481, 5.186, 18.672], [1.952, 9.519, 21.05], [10.282, 0.102, 12.658], [0.749, 4.956, 16.976], [1.311, 3.237, 17.143], [6.827, 10.194, 20.35], [10.29, 6.745, 16.943], [4.508, 2.709, 24.362], [8.002, 3.896, 20.158], [0.967, 2.475, 14.354], [0.292, 9.346, 18.003], [3.577, 8.776, 20.718], [7.512, 4.582, 16.61], [2.359, 1.771, 19.602], [6.036, 4.254, 17.614], [3.231, 7.548, 22.263], [2.991, 2.201, 16.91], [2.273, 5.714, 17.199], [4.252, 10.426, 20.289], [8.146, 6.789, 21.615], [9.268, 9.371, 24.202], [9.143, 4.116, 17.088], [8.327, 5.797, 12.655], [0.219, 7.518, 23.04], [9.115, 2.517, 20.667], [3.614, 2.948, 15.529], [0.553, 5.31, 21.68], [4.402, 1.27, 17.547], [6.435, 7.942, 17.222], [2.046, 0.782, 16.198], [3.101, 3.594, 21.615], [5.626, 9.375, 17.944], [10.01, 8.51, 16.757], [3.491, 1.993, 20.887], [0.644, 7.506, 20.116], [7.767, 1.106, 16.208], [7.46, 5.027, 14.826], [5.943, 7.943, 15.603], [0.586, 4.955, 15.129], [1.165, 5.873, 20.161], [5.381, 8.051, 21.252], [8.332, 1.275, 21.708], [7.553, 6.307, 17.124], [5.552, 5.136, 20.047], [0.006, 3.026, 21.647], [7.413, 8.595, 20.89], [3.319, 8.096, 19.196]]}, "structure_after_r2SCAN": {"cell_angstrom": [10.5, 10.5, 33.0], "elements": "O Si O O O O Si O O O Si O O O Si O O Si O Si O Si O O O Si O Si Si O Si Si O O O O Si O O O O O Si O O O O O Si Si Si Si O O O O O O O O Si O O Si Si Si O O Si O Si O Hf O O O Hf Hf Hf O O O Hf Hf O O O Hf Hf O O Hf O O O O Hf O O Hf Hf Hf O O O O O O Hf O Hf O O O O O Hf O Hf Hf O Hf O Hf O O O O O O Hf O Hf O O O O O Hf Hf O O O O O W O O W O O O O O O O W W O O O W O O O O O O O W O O O W O O O W W O W O O O W O O O O O W O", "tags": "101011110110010110111010100010111101110000100001001010100100000101101100222222211122122112121111122112221122211121212121212121212211221212111211111111111111111111111111111111111111111111111111", "positions_angstrom": [[7.253, 3.053, 13.12], [9.276, 6.598, 8.803], [1.486, 9.534, 10.713], [2.996, 5.014, 5.086], [6.595, 1.534, 11.118], [8.608, 8.333, 12.264], [0.786, 3.724, 13.958], [8.731, 8.516, 17.162], [1.563, 6.036, 6.817], [8.673, 6.426, 10.303], [1.211, 0.266, 11.56], [9.256, 2.443, 7.37], [2.486, 1.594, 8.81], [7.887, 0.386, 13.082], [8.118, 1.306, 7.259], [8.569, -0.109, 10.618], [3.987, 5.461, 11.964], [5.619, 5.34, 8.357], [4.184, 0.042, 11.308], [4.518, 9.412, 10.206], [7.866, 7.433, 19.704], [3.418, 9.474, 7.34], [3.799, 2.695, 12.156], [8.483, 7.932, 8.284], [5.316, 1.097, 13.366], [4.455, 5.193, 5.789], [5.246, 6.572, 5.426], [1.819, 4.564, 6.153], [6.766, 1.537, 12.73], [4.248, 5.209, 7.447], [3.945, 1.115, 12.462], [1.607, 2.688, 9.658], [9.771, 3.727, 13.424], [1.832, 4.273, 12.873], [0.328, 7.123, 8.749], [4.295, 7.849, 10.641], [8.876, 9.95, 12.155], [2.489, 3.895, 10.327], [0.644, 3.569, 8.658], [4.739, 2.2, 7.503], [10.146, 8.079, 6.375], [4.772, 8.794, 6.764], [8.0, 6.894, 11.709], [6.522, 4.073, 7.838], [7.016, 1.912, 6.225], [3.622, 9.763, 8.943], [6.17, 6.789, 7.885], [6.114, 9.693, 9.888], [5.922, 2.996, 6.747], [5.887, 7.631, 6.511], [7.136, 0.449, 10.035], [8.675, 8.676, 6.859], [2.392, 0.551, 12.927], [8.685, 10.321, 6.908], [0.991, 1.783, 10.9], [0.257, 4.085, 6.05], [2.465, 3.141, 6.674], [6.379, 6.948, 11.731], [2.119, 8.528, 7.193], [7.323, 1.287, 8.674], [10.026, 3.853, 7.504], [3.101, 0.407, 6.607], [5.366, 3.873, 5.487], [4.976, 6.445, 11.09], [0.922, 7.451, 7.256], [8.266, 4.266, 13.496], [5.621, 6.243, 18.12], [9.201, 5.213, 7.904], [3.059, 4.112, 11.825], [5.375, 5.39, 9.917], [3.167, 1.871, 7.355], [7.318, 8.254, 6.021], [10.344, 2.145, 26.839], [8.989, 9.149, 28.3], [3.738, 5.645, 28.309], [8.988, 5.645, 28.301], [10.356, 5.644, 26.832], [7.687, 3.892, 27.938], [10.356, 9.146, 26.83], [0.885, 0.434, 23.425], [9.901, 0.434, 15.841], [8.902, 3.847, 23.17], [2.442, 7.395, 27.939], [7.694, 7.396, 27.93], [10.387, 1.204, 19.75], [8.93, 0.409, 26.349], [6.539, 2.147, 28.367], [1.134, 0.325, 14.726], [5.974, 7.386, 23.805], [3.68, 3.888, 26.358], [4.214, 3.334, 18.219], [2.434, 0.397, 27.946], [2.354, 9.096, 24.363], [7.747, 8.46, 23.272], [6.267, 4.198, 23.014], [10.215, 5.452, 24.78], [7.771, 4.691, 21.776], [1.286, 2.145, 28.369], [6.209, 3.893, 26.554], [0.693, 3.879, 23.811], [9.287, 0.632, 24.199], [5.104, 5.646, 26.837], [0.96, 3.893, 26.556], [6.548, 5.65, 28.359], [0.88, 4.531, 19.03], [10.306, 2.252, 24.796], [3.693, 7.397, 26.355], [6.208, 0.399, 26.554], [5.092, 2.147, 26.846], [5.173, 8.848, 24.741], [0.908, 9.063, 22.727], [7.482, 6.077, 24.465], [6.55, 9.144, 28.36], [3.618, 5.194, 19.981], [6.219, 7.397, 26.543], [9.756, 8.806, 21.525], [7.687, 0.398, 27.938], [2.368, 2.622, 24.271], [5.104, 9.147, 26.838], [9.206, 7.114, 24.134], [3.73, 2.148, 28.327], [7.377, 3.598, 24.597], [8.931, 3.886, 26.35], [2.778, 7.098, 24.421], [1.297, 5.649, 28.363], [4.779, 5.797, 24.716], [3.738, 9.148, 28.311], [7.671, 1.726, 24.472], [0.96, 0.4, 26.555], [3.679, 0.409, 26.36], [6.209, 0.301, 19.27], [3.851, 0.65, 22.853], [2.436, 3.892, 27.945], [8.981, 2.147, 28.318], [7.046, -0.229, 15.647], [0.971, 7.396, 26.546], [7.75, 2.425, 15.903], [8.944, 7.398, 26.345], [2.655, 0.613, 24.422], [4.043, 3.917, 24.062], [7.871, 0.779, 18.183], [1.296, 9.143, 28.362], [5.697, 1.936, 20.393], [2.31, 5.132, 24.247], [0.758, 8.783, 15.315], [5.148, 4.718, 18.94], [2.488, 9.054, 21.51], [10.404, -0.036, 12.666], [1.298, 4.643, 17.095], [1.951, 2.944, 17.113], [7.429, 9.89, 20.64], [10.844, 6.478, 17.131], [5.19, 2.513, 24.8], [8.697, 3.434, 20.462], [1.04, 2.239, 14.469], [0.89, 9.092, 18.089], [4.18, 8.458, 21.189], [8.069, 4.245, 16.776], [2.852, 1.57, 20.199], [6.682, 3.842, 17.88], [3.92, 7.26, 22.764], [3.62, 1.867, 16.936], [2.785, 5.466, 17.225], [4.788, 10.127, 20.662], [8.626, 6.453, 22.048], [9.921, 9.129, 24.604], [9.698, 3.769, 17.213], [8.284, 5.644, 12.69], [0.867, 7.247, 23.453], [9.776, 2.074, 21.081], [4.49, 2.514, 15.646], [1.202, 5.026, 21.908], [4.77, 0.817, 17.848], [7.024, 7.59, 17.555], [2.582, 0.582, 16.067], [3.86, 3.288, 22.076], [6.179, 8.982, 18.301], [10.561, 8.234, 16.892], [4.122, 1.673, 21.331], [1.318, 7.062, 20.098], [8.194, 0.763, 16.404], [7.89, 4.777, 15.018], [6.447, 7.598, 15.97], [0.929, 4.701, 15.27], [1.793, 5.448, 20.318], [5.999, 7.835, 21.696], [8.935, 0.93, 22.203], [8.118, 5.943, 17.394], [6.2, 4.664, 20.336], [0.654, 2.705, 22.009], [8.022, 8.304, 21.268], [3.996, 7.686, 19.703]]}, "notes_on_the_results": {"note": "This is one small cell. Its step scatters from cell to cell by 0.6 to 1.2 V, depending on the layer, so only the mean of many is a prediction. A state's shares are as the DFT code divides it among the atoms, and another division would give other shares. In 25 of the 108 cells in the mean, cutting 3 bonds or fewer would part the two films. The other 83 have a mean shift of −0.36 ± 0.10 V."}, "run_times": ["melt and quench of 2 cells with the learned potential PET-MAD, 64 runs (192 atoms): 2,823 to 6,207 s each on 4 vCPUs (AMD EPYC, Intel Xeon).", "r²SCAN relaxation, 128 runs (192 atoms): 179 to 1,510 s each on 16 vCPUs (AMD EPYC, Intel Xeon).", "HSE06 single point, 4 runs (192 atoms): 663 to 1,367 s each on 16 vCPUs (AMD EPYC, Intel Xeon)."]}